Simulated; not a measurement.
{"formula": "CuNbS2", "space_group": "P6_3/mmc", "property": "band gap", "method": {"name": "HSE06, without phonons or spin–orbit coupling, but for the values that name the coupling", "program": "dft", "known_error": "In our tests on nine compounds of Cu with an early transition metal, HSE06 was usually too wide, by 0.3 eV on average, and in two such oxides of Ag it was within 0.25."}, "notes": ["HSE06's band edges were sought on its k-mesh, at points where the ground state's bands lie at or near their edges, and where its own levels pointed to a narrower gap. So a place that symmetry doesn't fix is usually taken from those bands, and is only rough.", "Coordinates of k are in the reciprocal axes of the conventional cell."], "values": {"band_gap_eV": 0.5, "gap_type": "indirect", "valence_top_at": "H", "conduction_bottom_at": "near k = (0.17, 0.17, 0)", "least_direct_gap_eV": 1.37, "least_direct_gap_at": "near k = (0.17, 0.17, 0)", "band_gap_with_spin_orbit_eV": 0.44}, "structure": {"cell": {"a": 3.353, "c": 14.755}, "sites": [["Cu", "2a", 0, 0, 0], ["Nb", "2c", "1/3", "2/3", 0.25], ["S", "4e", 0, 0, 0.1451]], "relaxed_in": "r²SCAN", "starting_structure": "a calculated one from the Alexandria database"}, "ground_state": {"method": "r²SCAN", "program": "dft", "energy_above_hull_meV_per_atom": 86, "band_gap_eV": 0.2, "magnetic_order": "none"}, "notes_on_the_results": {"notes": ["The gap with spin–orbit coupling is HSE06's, less the 0.06 eV that the coupling takes from the gap in r²SCAN on this structure."]}, "run_times": {"this_property": ["HSE06 single point with band energies (8 atoms, 128 k-points, bands at 5 k-points): 10 s on 16 vCPUs (AMD EPYC).", "HSE06 single point (8 atoms, 128 k-points): 13 s on 16 vCPUs (AMD EPYC).", "r²SCAN+SOC single point with band energies (8 atoms, 128 k-points, with a search for the band edges over many further k-points): 6 s on 16 vCPUs (AMD EPYC).", "Together these used 7.7 vCPU-minutes.", "Of these, the runs added for a study of the band edges with spin–orbit coupling (methods run: r²SCAN+SOC) used 96 vCPU-seconds.", "A calculation may also rest on runs that weren't added for it."]}}